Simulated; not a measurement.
{"formula": "Sr3Ca12Zn", "space_group": "P4/mmm", "property": "orbital make-up of the electronic states", "method": {"name": "r²SCAN, with Löwdin's projections of the states", "program": "our DFT code", "known_error": "In our tests on 61 crystals, our DFT code and VASP agreed within 0.05 eV on a centre and 1 point on a share nine times in ten, but another choice of orbitals often changes a share by 10 to 60% of itself, and typically moves a centre by 0.1 eV, or by 0.3 for an early metal's d and 0.7 for a metal's p."}, "notes": ["Our DFT code projects the states on free atoms' orbitals, made orthogonal by Löwdin's method, and our own script averages over energy, so counts and shares are approximate.", "A shell's centre is the mean energy of the middle 80% of its filled states, over all its element's atoms, and its marks are the means around their 10% and 90% points. Its count includes its share of the bonds, so a formally empty shell has one too.", "In our tests against measurement (in arXiv:1505.05245 and arXiv:2007.11150), r²SCAN put the d states of Zn and Cd 1.6 to 3.2 eV too high.", "Energies are from the Fermi level, and states are counted down to −17 eV. A shell may have gaps between its marks, so its centre is a mean and needn't be a level. Weight in a distant band can pull a mark far out, and the centre too.", "Densities of states are of both spins, and are converged to about 5%, except beside narrow peaks and in dips. Those at the Fermi level are averaged over about 0.1 eV, so beside a steep edge they take in its tail.", "The rest of the states lies in shells that aren't named, such as most elements' outer s, or in no orbital, as between the atoms. Most metals' empty p shells aren't projected on, so their neighbours' counts and shares take in part of that weight.", "The empty d shells of Sr and Ca are projected on for the shares, and not for the counts.", "The d shells of Sr and Ca are wide enough to take in part of the neighbours' states, so their weight at the Fermi level can be too high."], "values": {"filled_shells": {"Zn 3d": {"electrons_per_atom": 10.0, "centre_eV": -6.77, "lower_mark_eV": -6.8, "upper_mark_eV": -6.7}}, "states_at_the_fermi_level_per_eV_per_atom": 1.2, "mean_states_per_eV_per_atom_in_ranges_from_the_fermi_level": {"−1.5 to 0 eV": 0.78, "−0.3 to 0 eV": 1.2, "0 to 0.3 eV": 0.92, "0 to 1.5 eV": 1.47}, "shares_at_the_fermi_level_percent": {"Ca 3d": 50, "Sr 4d": 21, "the rest": 29}, "states_at_the_fermi_level_per_eV_per_atom_of_its_element": {"Sr 4d": 1.33, "Ca 3d": 0.8, "Zn 3d": 0.003}}, "structure": {"cell": {"a": 5.664, "c": 21.262}, "sites": [["Sr", "1a", 0, 0, 0], ["Sr", "2g", 0, 0, 0.2692], ["Ca", "1c", 0.5, 0.5, 0], ["Ca", "1d", 0.5, 0.5, 0.5], ["Ca", "2h", 0.5, 0.5, 0.2734], ["Ca", "4i", 0, 0.5, 0.1354], ["Ca", "4i", 0, 0.5, 0.4051], ["Zn", "1b", 0, 0, 0.5]], "relaxed_in": "r²SCAN", "starting_structure": "a calculated one from the Alexandria database"}, "ground_state": {"method": "r²SCAN", "program": "our DFT code", "energy_above_hull_meV_per_atom": 64, "magnetic_order": "none"}, "notes_on_the_results": {"notes": ["Within 1.5 eV of the Fermi level the density of states, per eV and atom and averaged over about 0.1 eV, is highest (2.03) at +1.05 eV. Within 1.5 eV of the Fermi level it is lowest (0.45) at −1.45 eV."]}, "run_times": {"this_property": ["Our DFT code, r²SCAN single point with density of states, 4 runs (16 atoms, 576-point k-mesh for the density of states, spin-polarised): from 2.5 min (147 k-points) to 4.4 min (300 k-points) on 16 vCPUs, summing to 14 min.", "Of these, the runs added for the analysis of the shells (methods run: r²SCAN) used 1.9 vCPU-hours.", "Of these, the runs added for the analysis of the Fermi level (methods run: r²SCAN) used 1.8 vCPU-hours.", "A calculation may also rest on runs that weren't added for it."]}}